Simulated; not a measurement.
{"material": "amorphous SiO₂/largely crystalline HfO₂ with an oxide layer of 50% Al and 50% Ca, at 3.6×10¹⁴ cations/cm²", "family": "thinner and thicker dipole layers between amorphous silica and largely crystalline hafnia", "design": {"dopant": "Al", "codopant": "Ca", "share": 50, "cations": 4}, "added_cations_1e14_per_cm2": {"Al": 1.81, "Ca": 1.81}, "method": "Learned potentials made this structure. NEP89 quenched the two films, and PET-MAD relaxed them, and then, with every mass set to 25 u, melted the middle of the stack at 5000 K, held it at 3200 K for 4.5 ps, cooled it to 1400 K in 9 ps and then to 100 K, and relaxed it. r²SCAN at 500 eV (PAW, Γ point, dipole correction) then relaxed it for up to 12 steps, towards 0.12 eV/Å. Atoms tagged 0 stayed where the potentials put them, and those tagged 2 moved as one body. The undoped stacks' and crystalline oxides' values were calculated beforehand in the DFT code, with the same PAW files. A threshold shift is the vacuum step of a blank, which is the same stack with a layer of HfO₂, less this stack's. The blank's layer has as many cations as this one. What HSE06 adds to the blank is taken from a blank with eight. No cell was tested for whether bonds still join the silica to the hafnia.", "check_against_measurements": "At this dose the method failed its check. With La, Al and Y, mean shifts from the blank were 0.165 V off, where predicting no shift gives 0.166, though the three came out in the measured order. From the stack with no layer, which wasn't the check's zero, they were 0.05 V off. The measured values were interpolated or scaled from other doses, and the other elements and quantities are unchecked at this one. Measured with Al alone, in other stacks: +40 mV for each 10¹⁴/cm² (Suarez-Segovia et al., IEEE Electron Device Letters), and +0.12 V for 0.56 nm of its oxide (Zheng et al., IEEE Transactions on Electron Devices, 2022). No measured shift was compared for Ca.", "limits": "There is no silicon channel, gate metal or fixed charge, and the layer was put at the interface by hand. The potentials have no explicit long-range electrostatics. PET-MAD's energies favour large dipoles more than r²SCAN's do, so it probably exaggerates differences between layers. The slab's free faces can set its gap. The melt's height is fixed by an assumed volume for each oxide, which the added thickness mostly repeats.", "note": "This is one small glass. Its step scatters from glass to glass by 0.6 to 1.2 V, depending on the layer, so only the mean of many is a prediction. A state's shares are as the DFT code divides it among the atoms, and another division would give other shares.", "zero_of_the_shifts": "The blank only adds HfO₂ to HfO₂, which should shift nothing, yet its vacuum step lies 0.21 ± 0.05 V from that of the stack with no layer, for an unknown cause. So the zero of these shifts is unsure by about that much, and those from the blank were mostly more negative than the measured ones.", "threshold_shift_of_all_cells_V": {"mean": -0.305, "standard_error": 0.076, "cells": 128, "mean_from_the_stack_with_no_layer": -0.091}, "r2SCAN": {"vacuum_step_hafnia_less_silica_eV": -0.77, "slab_gap_eV": 4.156, "highest_filled_state_shares": {"Si": 0.0, "O": 0.94, "Hf": 0.06, "Al": 0.0, "Ca": 0.0}, "lowest_empty_state_shares": {"Si": 0.0, "O": 0.42, "Hf": 0.57, "Al": 0.0, "Ca": 0.01}, "threshold_shift_V": -1.037, "largest_force_left_eV_per_angstrom": 0.089, "dopants": {"Al": {"effective_coordination_number": 3.96, "oxygen_bond_angstrom": 1.753, "share_of_its_oxygens_on_Si": 0.38, "share_of_its_oxygens_on_Hf": 0.75}, "Ca": {"effective_coordination_number": 5.24, "oxygen_bond_angstrom": 2.364, "share_of_its_oxygens_on_Si": 0.36, "share_of_its_oxygens_on_Hf": 0.82}}, "Si_O_Si_bridges": 43, "oxygens_on_one_Si": 10, "O_O_bonds": 0}, "structure_from_the_learned_potentials": {"cell_angstrom": [10.5, 10.5, 27.0], "elements": "Si O O Si O O Si O O O O O O O O O O O Si Si O Si O O O O Si Si O O Si O O Si Si O Si O Si Si O O O O Si Si O O O O O O O Si Si O O O Si Si Si O O Si O O O Si O O O Si O Hf Hf O Hf O O O Hf O O Hf O O O O O O Hf Hf Hf O O O O Hf O Hf Hf O O Hf Hf O O Hf O Hf Hf O Hf O Hf O Hf O O O O O Hf O O Hf O O O Hf O O O O O O O O O O O Hf O Hf O Al O O Ca O O Al Ca", "tags": "110110010111001001101111011001000100010100000111100100100011011010001010111222122112212221121211222211121221122221121111221122121121211221221112111111111", "positions_angstrom": [[4.42, 10.242, 11.299], [3.392, 6.814, 9.53], [6.627, 9.704, 5.186], [0.908, 10.253, 10.642], [8.142, 6.58, 11.674], [6.718, 4.893, 7.38], [4.509, 2.993, 8.093], [5.88, 2.943, 8.977], [7.6, 8.615, 7.478], [0.714, 0.098, 12.202], [5.579, 5.702, 11.329], [7.47, 9.484, 10.011], [5.556, 5.339, 5.043], [1.045, 4.351, 5.703], [4.412, 9.954, 9.686], [8.348, 3.036, 8.043], [1.243, 9.675, 5.317], [7.605, 4.665, 9.976], [2.246, 7.54, 10.414], [0.204, 8.68, 6.093], [4.211, 8.864, 12.161], [7.399, 10.117, 11.51], [3.446, 0.982, 11.676], [2.149, 9.187, 10.434], [4.457, 6.346, 7.162], [8.335, 0.924, 11.675], [3.45, 7.719, 13.034], [7.862, 9.688, 6.263], [9.864, 2.401, 6.006], [9.993, 3.089, 10.348], [4.021, 10.445, 8.202], [7.293, 3.114, 5.595], [2.915, 6.08, 5.07], [0.872, 2.632, 9.655], [3.371, 5.82, 8.225], [4.822, 3.277, 6.513], [7.117, 3.914, 8.624], [10.138, 9.365, 10.181], [1.555, 5.878, 5.959], [6.984, 6.044, 10.641], [3.652, 4.265, 8.642], [3.831, 10.454, 5.082], [1.917, 5.953, 7.54], [3.85, 1.557, 8.292], [6.113, 4.17, 6.041], [2.854, 2.465, 12.066], [6.538, 7.099, 9.497], [9.22, 7.509, 14.194], [5.907, 0.205, 11.706], [1.891, 1.73, 5.935], [5.171, 9.845, 7.221], [3.986, 3.514, 12.569], [8.015, 0.734, 6.751], [0.844, 2.901, 6.44], [8.015, 7.411, 13.093], [9.223, 9.119, 5.585], [2.683, 10.059, 7.367], [0.941, 3.118, 8.053], [10.356, 8.179, 9.09], [7.585, 8.224, 9.014], [2.395, 0.167, 5.88], [2.305, 7.128, 11.99], [7.692, 8.949, 12.629], [8.362, 2.306, 6.572], [0.867, 7.092, 9.722], [4.749, 7.971, 5.163], [0.517, 7.113, 5.702], [4.431, 6.442, 5.548], [8.977, 7.386, 9.059], [0.293, 8.938, 7.7], [1.026, 1.0, 9.639], [5.069, 9.499, 5.622], [0.359, 8.932, 16.34], [5.418, 4.797, 13.005], [9.43, 0.237, 16.476], [3.716, 9.104, 20.138], [4.834, 7.356, 20.427], [6.198, 0.353, 21.899], [3.582, 9.037, 17.058], [3.715, 5.61, 20.138], [4.831, 0.355, 20.424], [1.864, 2.289, 13.373], [9.812, 2.826, 13.277], [7.497, 9.098, 21.527], [3.716, 2.107, 20.136], [10.083, 7.125, 18.218], [8.966, 5.602, 20.139], [6.243, 2.099, 19.94], [8.641, 0.349, 21.949], [2.075, 3.046, 10.73], [9.232, 7.457, 16.457], [2.248, 9.103, 21.531], [1.03, 5.562, 17.662], [3.392, 3.857, 21.951], [2.256, 7.202, 17.854], [7.431, 6.52, 16.632], [8.641, 3.847, 21.948], [4.831, 3.858, 20.424], [8.646, 7.351, 21.955], [7.494, 2.098, 21.525], [6.292, 2.315, 17.862], [6.761, 3.776, 16.31], [7.637, 3.913, 18.504], [2.246, 2.105, 21.526], [3.347, 7.205, 16.03], [0.95, 3.855, 21.9], [8.968, 9.098, 20.138], [1.67, 9.284, 17.898], [6.849, 6.508, 13.823], [10.085, 7.35, 20.43], [10.081, 3.85, 20.425], [0.997, 9.094, 19.947], [7.496, 5.6, 21.527], [10.383, 0.318, 18.253], [5.554, 9.08, 17.507], [3.398, 7.357, 21.957], [1.22, 2.209, 17.864], [9.874, 5.277, 16.243], [4.918, 5.848, 16.118], [5.368, 0.496, 18.138], [6.244, 9.097, 19.943], [6.204, 7.351, 21.901], [8.594, 2.872, 11.78], [4.93, 3.785, 18.308], [6.2, 3.854, 21.899], [2.246, 5.606, 21.53], [2.368, 0.635, 17.721], [0.993, 2.099, 19.943], [8.152, 9.168, 16.744], [8.799, 3.632, 16.882], [6.244, 5.6, 19.942], [10.407, 2.316, 16.289], [0.994, 5.599, 19.945], [2.076, 3.851, 17.182], [10.28, 3.844, 18.378], [3.392, 0.356, 21.949], [8.965, 2.098, 20.135], [5.567, 8.436, 15.637], [0.954, 7.35, 21.906], [0.95, 0.355, 21.9], [7.993, 1.58, 16.992], [6.14, 5.335, 17.816], [5.264, 7.272, 18.323], [10.082, 0.349, 20.425], [4.253, 6.477, 13.678], [0.313, 1.378, 13.382], [2.718, 8.347, 14.342], [7.036, 3.744, 12.661], [0.559, 8.868, 13.931], [1.803, 6.008, 15.697], [10.15, 0.308, 14.589], [6.194, 6.858, 15.388], [1.135, 4.013, 14.891]]}, "structure_after_r2SCAN": {"cell_angstrom": [10.5, 10.5, 27.0], "elements": "Si O O Si O O Si O O O O O O O O O O O Si Si O Si O O O O Si Si O O Si O O Si Si O Si O Si Si O O O O Si Si O O O O O O O Si Si O O O Si Si Si O O Si O O O Si O O O Si O Hf Hf O Hf O O O Hf O O Hf O O O O O O Hf Hf Hf O O O O Hf O Hf Hf O O Hf Hf O O Hf O Hf Hf O Hf O Hf O Hf O O O O O Hf O O Hf O O O Hf O O O O O O O O O O O Hf O Hf O Al O O Ca O O Al Ca", "tags": "110110010111001001101111011001000100010100000111100100100011011010001010111222122112212221121211222211121221122221121111221122121121211221221112111111111", "positions_angstrom": [[4.457, 10.262, 11.271], [3.387, 6.814, 9.523], [6.627, 9.704, 5.186], [0.881, 10.241, 10.541], [8.15, 6.584, 11.55], [6.718, 4.893, 7.38], [4.509, 2.993, 8.093], [5.879, 2.948, 8.974], [7.6, 8.615, 7.478], [0.753, 0.098, 12.095], [5.562, 5.618, 11.305], [7.436, 9.439, 9.972], [5.556, 5.339, 5.043], [1.045, 4.351, 5.703], [4.444, 9.957, 9.668], [8.348, 3.036, 8.043], [1.243, 9.675, 5.317], [7.619, 4.63, 9.978], [2.213, 7.562, 10.345], [0.204, 8.68, 6.093], [4.218, 8.868, 12.076], [7.419, 10.121, 11.445], [3.468, 0.979, 11.643], [2.127, 9.2, 10.264], [4.457, 6.346, 7.162], [8.366, 0.925, 11.547], [3.43, 7.75, 12.944], [7.862, 9.688, 6.263], [9.864, 2.401, 6.006], [10.006, 3.125, 10.328], [4.021, 10.445, 8.202], [7.293, 3.114, 5.595], [2.915, 6.08, 5.07], [0.864, 2.628, 9.635], [3.371, 5.82, 8.225], [4.822, 3.277, 6.513], [7.117, 3.914, 8.624], [10.103, 9.325, 10.158], [1.555, 5.878, 5.959], [6.943, 6.0, 10.614], [3.652, 4.265, 8.642], [3.831, 10.454, 5.082], [1.917, 5.953, 7.54], [3.85, 1.557, 8.292], [6.113, 4.17, 6.041], [2.844, 2.44, 12.031], [6.512, 7.038, 9.445], [9.256, 7.432, 14.008], [5.94, 0.222, 11.687], [1.891, 1.73, 5.935], [5.171, 9.845, 7.221], [3.958, 3.487, 12.569], [8.015, 0.734, 6.751], [0.844, 2.901, 6.44], [8.022, 7.405, 12.955], [9.223, 9.119, 5.585], [2.683, 10.059, 7.367], [0.941, 3.118, 8.053], [10.328, 8.146, 9.064], [7.565, 8.171, 8.994], [2.395, 0.167, 5.88], [2.218, 7.234, 11.938], [7.726, 8.96, 12.558], [8.362, 2.306, 6.572], [0.837, 7.058, 9.691], [4.749, 7.971, 5.163], [0.517, 7.113, 5.702], [4.431, 6.442, 5.548], [8.961, 7.337, 9.006], [0.293, 8.938, 7.7], [0.961, 0.997, 9.553], [5.069, 9.499, 5.622], [0.274, 8.876, 16.097], [5.395, 4.754, 13.024], [9.318, 0.156, 16.221], [3.628, 9.025, 19.843], [4.746, 7.276, 20.132], [6.111, 0.274, 21.604], [3.535, 8.983, 16.883], [3.627, 5.53, 19.844], [4.744, 0.275, 20.129], [1.81, 2.246, 13.288], [9.771, 2.821, 13.188], [7.409, 9.019, 21.233], [3.628, 2.027, 19.842], [10.03, 7.059, 17.96], [8.879, 5.522, 19.844], [6.155, 2.019, 19.646], [8.554, 0.269, 21.654], [2.089, 3.014, 10.683], [9.182, 7.393, 16.216], [2.161, 9.024, 21.236], [0.974, 5.495, 17.406], [3.304, 3.777, 21.656], [2.196, 7.133, 17.633], [7.392, 6.469, 16.424], [8.553, 3.768, 21.653], [4.743, 3.778, 20.13], [8.558, 7.271, 21.66], [7.406, 2.019, 21.23], [6.218, 2.238, 17.57], [6.711, 3.722, 15.997], [7.561, 3.823, 18.208], [2.158, 2.026, 21.232], [3.354, 7.143, 15.866], [0.862, 3.776, 21.606], [8.88, 9.019, 19.843], [1.606, 9.213, 17.638], [6.839, 6.52, 13.654], [9.998, 7.271, 20.135], [9.994, 3.771, 20.13], [0.909, 9.014, 19.652], [7.409, 5.52, 21.233], [10.283, 0.263, 17.981], [5.509, 9.024, 17.29], [3.31, 7.278, 21.662], [1.13, 2.138, 17.574], [9.833, 5.221, 15.966], [4.93, 5.728, 15.792], [5.298, 0.432, 17.875], [6.157, 9.017, 19.648], [6.116, 7.271, 21.606], [8.557, 2.882, 11.703], [4.861, 3.709, 18.008], [6.112, 3.774, 21.604], [2.158, 5.526, 21.236], [2.268, 0.572, 17.413], [0.905, 2.019, 19.648], [8.046, 9.087, 16.491], [8.735, 3.556, 16.568], [6.156, 5.521, 19.648], [10.338, 2.238, 15.989], [0.906, 5.52, 19.65], [2.0, 3.787, 16.923], [10.19, 3.769, 18.079], [3.304, 0.277, 21.654], [8.878, 2.018, 19.84], [5.463, 8.377, 15.421], [0.867, 7.27, 21.611], [0.863, 0.276, 21.605], [7.911, 1.517, 16.696], [6.088, 5.24, 17.537], [5.143, 7.161, 18.005], [9.994, 0.27, 20.13], [4.211, 6.477, 13.51], [0.253, 1.349, 13.27], [2.719, 8.372, 14.257], [7.026, 3.737, 12.628], [0.57, 8.818, 13.747], [1.789, 5.98, 15.465], [10.005, 0.207, 14.342], [6.17, 6.848, 15.199], [1.059, 4.025, 14.648]]}, "run_times": ["melt and quench of 2 cells with the learned potential PET-MAD, 64 runs (153 atoms): 3,004 to 7,152 s each on 4 vCPUs (AMD EPYC).", "r²SCAN relaxation, 128 runs (153 atoms): 80 to 699 s each on 16 vCPUs (AMD EPYC, Intel Xeon).", "HSE06 single point, 4 runs (153 atoms): 375 to 753 s each on 16 vCPUs (AMD EPYC, Intel Xeon)."]}